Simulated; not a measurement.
{"formula": "Ag2Au8In", "space_group": "C2/m", "property": "Mössbauer parameters", "of": {"nucleus": "197Au"}, "method": {"name": "r²SCAN", "program": "dft", "known_error": "Those of linear gold(I) were 11 to 38% too small, and those of square-planar gold(III) up to 1.9 mm/s off, most of all where the measured one is near zero."}, "notes": ["Spin–orbit coupling is left out, which can move the gradients at and beside Au and In. In our tests it moved some heavy elements' by next to nothing, and Bi's in Bi₂Se₃ by over half."], "structure": {"cell": {"a": 14.149, "b": 5.731, "c": 5.084, "beta": 93.29}, "sites": [["Ag", "4i", 0.3407, 0, 0.1822], ["Au", "4g", 0, 0.2564, 0], ["Au", "4i", 0.1682, 0, 0.8307], ["Au", "8j", 0.1657, 0.2527, 0.3289], ["In", "2c", 0, 0, 0.5]], "relaxed_in": "r²SCAN", "starting_structure": "a calculated one from the Alexandria database"}, "values": {"sites": {"Au1": {"isomer_shift_mm_per_s": null, "quadrupole_splitting_mm_per_s": 1.66, "Vzz_1e21_V_per_m2": 15.0, "asymmetry": 0.52, "Vzz_axis": "at 90° to its shortest bond (to Au)"}, "Au2": {"isomer_shift_mm_per_s": null, "quadrupole_splitting_mm_per_s": 0.83, "Vzz_1e21_V_per_m2": 7.08, "asymmetry": 0.8, "Vzz_axis": "along its bonds to Ag and In"}, "Au3": {"isomer_shift_mm_per_s": null, "quadrupole_splitting_mm_per_s": 0.95, "Vzz_1e21_V_per_m2": 8.69, "asymmetry": 0.44, "Vzz_axis": "at 68° to its shortest bond (to Au)"}}}, "ground_state": {"method": "r²SCAN", "program": "dft", "energy_above_hull_meV_per_atom": 32, "magnetic_order": "none"}, "notes_on_the_results": {"notes": ["The parameters are for atoms at rest. Velocities are for the γ ray of 77.3 keV. The splitting has the sign of eQVzz, for the ground level's tabulated quadrupole moment Q of +547 mb (Stone, IAEA, INDC(NDS)-0833, 2021). A site's number counts its element's sites in the structure's order.", "At Au1 the isomer shift comes out as +1.03 mm/s.", "At Au2 the isomer shift comes out as +0.04 mm/s.", "At Au3 the isomer shift comes out as +0.38 mm/s.", "By Löwdin's projections in the DFT code, Au1's d orbitals hold 9.74 electrons, and dxy + dx²−y² − (dxz + dyz)/2 − dz² is +0.01, with z along the axis of Vzz; Au2's d orbitals hold 9.77 electrons, and dxy + dx²−y² − (dxz + dyz)/2 − dz² is +0.02, with z along the axis of Vzz; Au3's d orbitals hold 9.75 electrons, and dxy + dx²−y² − (dxz + dyz)/2 − dz² is −0.01, with z along the axis of Vzz. These counts move charge from anions to cations, so they compare only between sites with like neighbours, and to about 0.03 electron. A positive imbalance makes Vzz more positive, but uneven p orbitals, which aren't counted, often outweigh it.", "The isomer shift is against a source in Pt, from the density at the nucleus by a straight line that is fitted to the measured shifts of 12 sites. It misses those by nearly a fifth of their range, so the shift isn't given as a value."]}, "run_times": {"this_property": ["r²SCAN single point with electric field gradients (11 atoms, 1,008 k-points): 46 s on 16 vCPUs (Intel Xeon).", "r²SCAN single point with electric field gradients on a coarser k-mesh as a check (11 atoms, 448 k-points): 2.7 min on 4 vCPUs (Intel Xeon).", "r²SCAN single point (11 atoms, 448 k-points): 22 s on 16 vCPUs (AMD EPYC).", "Together these used 29 vCPU-minutes."]}}